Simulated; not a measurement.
{"formula": "Sn3Te2S", "space_group": "Immm", "property": "Mössbauer parameters", "of": {"nucleus": "119Sn"}, "method": {"name": "r²SCAN+rVV10", "program": "dft", "known_error": "These runs use's own PAW data, which differ from the ground state's."}, "notes": ["The parameters are for atoms at rest. Velocities are for the γ ray of 23.87 keV. The splitting has the sign of eQVzz, for the excited level's tabulated quadrupole moment Q of −132 mb (Stone, IAEA, INDC(NDS)-0833, 2021). A site's number counts its element's sites in the structure's order.", "The isomer shift is against CaSnO₃ or SnO₂, from the density at the nucleus by a straight line that is fitted to the measured shifts of 27 sites. How well it ranks similar crystals hasn't been tested.", "Spin–orbit coupling is left out, which can move the gradients at and beside Sn and Te. In our tests it moved some heavy elements' by next to nothing, and Bi's in Bi₂Se₃ by over half.", "The remaining notes are on the crystal's structure and ground state.", "The ground state's two gaps alone don't show whether spin–orbit coupling has inverted the bands."], "caution": "The crystal's structure or ground state is in some doubt; see the notes after the results.", "values": {"sites": {"Sn1": {"isomer_shift_mm_per_s": 3.63, "quadrupole_splitting_mm_per_s": -1.21, "Vzz_1e21_V_per_m2": 14.6, "asymmetry": 0.04, "Vzz_axis": "along b (towards a neighbouring S)"}, "Sn2": {"isomer_shift_mm_per_s": 3.58, "quadrupole_splitting_mm_per_s": 0.43, "Vzz_1e21_V_per_m2": -5.21, "asymmetry": 0.12, "Vzz_axis": "along b (towards a neighbouring Te)"}}, "mean_isomer_shift_mm_per_s": 3.6}, "structure": {"cell": {"a": 4.342, "b": 6.194, "c": 13.003}, "sites": [["Sn", "2a", 0, 0, 0], ["Sn", "4i", 0, 0, 0.3506], ["Te", "4j", 0.5, 0, 0.1737], ["S", "2d", 0.5, 0, 0.5]], "relaxed_in": "r²SCAN+rVV10", "starting_structure": "a calculated one from the Alexandria database"}, "ground_state": {"method": "r²SCAN+rVV10", "program": "dft", "energy_above_hull_meV_per_atom": 71, "magnetic_order": "none"}, "notes_on_the_results": {"notes": ["By Löwdin's projections in the DFT code, Sn1's valence shell holds 1.90 s and 1.83 p electrons, of which the p orbital along the axis of Vzz holds 0.51 electrons, and the two across it 0.66 each on average; Sn2's valence shell holds 1.87 s and 1.87 p electrons, of which the p orbital along the axis of Vzz holds 0.67 electrons, and the two across it 0.60 each on average. These counts move charge from anions to cations, so they compare only between sites with like neighbours, and to about 0.03 electron. In our tests an imbalance of under 0.2 electron followed the gradient poorly. In a few test crystals an s electron was worth about +3.6 mm/s of shift, and a p electron −0.4.", "The remaining notes are on the crystal's structure and ground state.", "The ground state's bands, in r²SCAN+rVV10, touch or overlap only slightly, and that functional can close a real gap."]}, "run_times": {"this_property": ["r²SCAN+rVV10 single point with electric field gradients (6 atoms, 2,560 k-points): 3.9 min on 4 vCPUs (Intel Xeon).", "r²SCAN+rVV10 single point with electric field gradients on a coarser k-mesh as a check (6 atoms, 1,125 k-points): 46 s on 4 vCPUs (Intel Xeon).", "r²SCAN+rVV10 single point (6 atoms, 240 k-points): 13 s on 4 vCPUs (AMD EPYC).", "Together these used 19 vCPU-minutes."]}}